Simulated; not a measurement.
{"formula": "SmCuO2", "space_group": "R-3m", "property": "lattice thermal conductivity", "of": {"temperature_K": 300}, "method": {"name": "the phonons' Boltzmann equation with three-phonon, four-phonon and isotope scattering, and wave-like tunnelling between branches, on forces from r²SCAN", "program": "Our DFT code, phono3py 4.13 and FourPhonon 1.3, with our own scripts for the force constants", "known_error": "In our test of r²SCAN near 300 K on 44 crystals that are bonded in three dimensions, it lay typically 13% above single crystals' measured values and 50% above polycrystals', and one in ten was off by a factor of 2."}, "notes": ["The conductivity is a mean over directions, for the perfect lattice as it is at 0 K, whether or not that survives to this temperature.", "The force constants were fitted to the forces in 108 randomly displaced supercells, with Born charges found by perturbation theory in our DFT code with r²SCAN.", "The strongest bonds set the cubic forces' share, which says little of a loosely held atom.", "The carriers' medians are weighted by the heat that each mode carries, and that of the free path needn't be the product of the other two. These medians follow whichever modes still carry the heat, so more scattering can raise them.", "Branches are counted from the lowest at each wavevector.", "The phonons' mesh has 3,249 wavevectors, and a listed mode's share of the heat is that of all its equivalent wavevectors together. The modes nearest Γ also stand for the longer waves that the mesh misses, so their shares, and those of the lowest frequencies, depend on the mesh. The four-phonon rates are sampled at random, so the lifetime and share of a mode that is scattered mostly that way can be far off.", "Tunnelling between branches is in the conductivity, and is left out of the shares of the heat and of the medians.", "The grains' walls are taken to scatter every phonon. The values by axis within one grain include tunnelling.", "The crystal is taken as perfectly ordered, and any mixing of its elements on one kind of site, as in a solid solution, would usually lower the conductivity, and greatly if their masses differ widely.", "The 4f levels of Sm, which scatter phonons and hold heat in a real crystal, are left out.", "Wavevectors q are in the reciprocal axes of the conventional cell.", "Our tests of these vibrations against measurement had no crystal with a partly filled 4f shell in the core.", "The remaining notes are on the crystal's structure and ground state.", "Sm is calculated as trivalent, with its 4f electrons held in the core, so their moment and levels are left out. Its PAW file is pslibrary's, regenerated with an added f projector that was set by agreement with VASP.", "r²SCAN binds monovalent Cu in oxides too weakly against divalent Cu and the metal, by about 0.1 eV for each Cu atom in our test against measurement. So it makes Cu₂O unstable against CuO and Cu, though the real one is stable. Sm's empty 4f level may really lie below the conduction band, and narrow the gap.", "r²SCAN puts Cu's and Ag's filled d levels too high, so such a compound's gap is typically 0.8 to 1.5 eV too narrow, and can close."], "structure": {"cell": {"a": 3.664, "c": 17.006}, "sites": [["Sm", "3a", 0, 0, 0], ["Cu", "3b", 0, 0, 0.5], ["O", "6c", 0, 0, 0.3941]], "relaxed_in": "r²SCAN", "starting_structure": "a measured one from the Crystallography Open Database"}, "values": {"conductivity_W_per_m_K": 12, "conductivity_by_axis_W_per_m_K": {"a": 12, "b": 12, "c": 11}, "isotopically_pure_conductivity_W_per_m_K": 12, "conductivity_in_100_nm_grains_W_per_m_K": 5.8, "conductivity_by_axis_within_one_100_nm_grain_W_per_m_K": {"a": 5.8, "b": 5.8, "c": 6.0}, "frequency_below_which_heat_is_carried_in_100_nm_grains_cm-1": {"50%": 61, "90%": 168}, "percent_of_heat_by_the_lowest_three_branches_in_100_nm_grains": 71, "lattice_thermal_diffusivity_mm2_per_s": 5.6, "isochoric_heat_capacity_MJ_per_m3_K": 2.08, "heat_carriers": {"median_free_path_nm": 110, "median_speed_km_per_s": 2.9, "median_lifetime_ps": 34, "percent_of_heat_capacity_that_carries_half_the_heat": 0.79}, "frequency_below_which_heat_is_carried_cm-1": {"50%": 42, "90%": 135}, "percent_of_heat_by_frequency_cm-1": {"0 to 20": 11, "20 to 40": 37, "40 to 60": 24, "60 to 80": 8, "80 to 100": 4, "100 to 120": 3, "120 to 140": 3, "140 to 160": 3, "160 to 180": 2, "over 180": 4}, "percent_of_heat_by_branch": {"1": 29, "2": 41, "3": 15, "4": 4, "5": 8, "6": 1, "7 to 12": 3}, "modes_that_carry_the_most_heat": [{"branch": 3, "at": "q = (1/19, 0, 0)", "equivalent_wavevectors": 6, "frequency_cm-1": 30, "speed_km_per_s": 5.2, "lifetime_ps": 160, "percent_of_heat": 7.3}, {"branch": 2, "at": "q = (1/19, 0, 0)", "equivalent_wavevectors": 6, "frequency_cm-1": 16, "speed_km_per_s": 2.9, "lifetime_ps": 380, "percent_of_heat": 5.4}, {"branch": 2, "at": "q = (1/19, 0, 1/3)", "equivalent_wavevectors": 6, "frequency_cm-1": 26, "speed_km_per_s": 3.4, "lifetime_ps": 180, "percent_of_heat": 3.5}, {"branch": 3, "at": "q = (0, 0, 1/3)", "equivalent_wavevectors": 2, "frequency_cm-1": 42, "speed_km_per_s": 6.3, "lifetime_ps": 120, "percent_of_heat": 3.5}, {"branch": 2, "at": "q = (1/19, 1/19, 1/3)", "equivalent_wavevectors": 12, "frequency_cm-1": 34, "speed_km_per_s": 3.5, "lifetime_ps": 110, "percent_of_heat": 3.5}, {"branch": 2, "at": "q = (0, 1/19, 1/3)", "equivalent_wavevectors": 6, "frequency_cm-1": 26, "speed_km_per_s": 3.3, "lifetime_ps": 160, "percent_of_heat": 3.0}, {"branch": 1, "at": "q = (1/19, 0, 1/3)", "equivalent_wavevectors": 6, "frequency_cm-1": 20, "speed_km_per_s": 2.7, "lifetime_ps": 140, "percent_of_heat": 1.8}, {"branch": 1, "at": "q = (0, 1/19, 1/3)", "equivalent_wavevectors": 6, "frequency_cm-1": 18, "speed_km_per_s": 2.6, "lifetime_ps": 150, "percent_of_heat": 1.8}], "heat_capacity_weighted_anharmonic_linewidth_percent_of_frequency": 2.9, "cubic_forces_at_classical_thermal_displacements_percent_of_harmonic": 20, "four_phonon_percent_of_heat_carrying_phonons_scattering": 23, "tunnelling_percent_of_conductivity": 1}, "ground_state": {"method": "r²SCAN", "program": "our DFT code", "energy_above_hull_meV_per_atom": 35, "magnetic_order_without_4f_moments": "none"}, "notes_on_the_results": {"notes": ["The conductivity would be 43% higher without four-phonon scattering, and 2% lower in the relaxation-time approximation.", "Our own correction for the longest sound waves, which phono3py's mesh samples poorly, gives 12% of the conductivity.", "By the fitted force constants, the lowest optical mode at Γ is 114 cm⁻¹, moving the atoms mostly perpendicular to c, with 71% of its kinetic energy on Cu and 29% on Sm; and the lowest mode of the waves that double the cell, at q = (0, 1/2, 1), is 18 cm⁻¹, with 66% of its kinetic energy on Sm and 27% on Cu. Under 40 cm⁻¹ the fit can be off by tens of cm⁻¹, and can hide a weak instability. A mode can be low because its atoms are heavy, so these shares needn't show which atom is held most loosely.", "A separate calculation of its harmonic spectrum, by frozen waves, found no imaginary mode at its own wavevectors."]}, "run_times": {"this_property": ["Drawing of randomly displaced supercells: 1 s on 4 vCPUs (AMD EPYC).", "Our DFT code, r²SCAN single point, 108 runs: from 4 s (16 atoms, 2×2×2 k-mesh) to 21 s (32 atoms, 2×2×2 k-mesh) on 4 vCPUs (AMD EPYC), summing to 21 min.", "Our DFT code, r²SCAN single point, 4 runs (32 atoms, 18 k-points): 12 to 13 s each on 16 vCPUs (AMD EPYC), summing to 50 s.", "Our DFT code, r²SCAN DFPT permittivity and Born charges with their ground state (4 atoms, 256 k-points, 256-point k-mesh for the field's response in a reduced basis, 1,176-point k-mesh for the sum of the electric susceptibility): 60 s on 4 vCPUs (AMD EPYC).", "phono3py and FourPhonon, phonon Boltzmann transport with three-phonon scattering and randomly sampled four-phonon processes, after a fit of force constants to given forces (4 atoms, 3,249 three-phonon q-points): 2.1 min on 16 vCPUs (AMD EPYC).", "Together these used 2.3 vCPU-hours."]}}